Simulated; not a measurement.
{"formula": "AgV2O6H", "space_group": "C2/c", "property": "relaxed structure and formation energy", "method": {"name": "r²SCAN", "program": "dft", "known_error": "On oxides and halides in our tests, it missed measured formation enthalpies by 0.07 eV per atom and volumes by 1% on average. Its competing phases and elements may have used any of our builds. Put on one zero, their energies agreed within 0.13 meV per atom in nine of ten, but about one magnetic run in fifty ended in another state."}, "notes": ["The hull is built from a list of measured and predicted phases of these elements, in the same method. Most of those were relaxed by a learned potential and then loosely by DFT, which in a few left the potential's cell as it was.", "In our tests the cohesive energies of 22 transition metals missed by 0.4 eV per atom on average, and a compound carries its elements' errors in proportion.", "A label such as O1 counts that element's sites, in the structure's order.", "The formation energy is relative to fcc Ag, bcc V, O₂ molecules and H₂ molecules.", "Our list of phases has no other structure of this formula, so none was compared.", "r²SCAN puts Cu's and Ag's filled d levels too high, so such a compound's gap is typically 0.8 to 1.5 eV too narrow, and can close."], "structure": {"cell": {"a": 10.744, "b": 9.647, "c": 5.763, "beta": 106.9}, "sites": [["Ag", "4e", 0, 0.1528, 0.25], ["V", "8f", 0.2402, 0.4092, 0.2247], ["O", "8f", 0.0936, 0.101, 0.6794], ["O", "8f", 0.1754, 0.2558, 0.1905], ["O", "8f", 0.1878, 0.502, 0.9488], ["H", "4e", 0, 0.8864, 0.25]], "relaxed_in": "r²SCAN", "before_relaxation": {"source": "a calculated one from the Alexandria database", "space_group": "C2/c", "cell": {"a": 10.795, "b": 10.464, "c": 5.857, "beta": 108.16}, "sites": [["Ag", "4e", 0, 0.1565, 0.25], ["V", "8f", 0.2406, 0.4123, 0.2267], ["O", "8f", 0.0896, 0.1026, 0.6695], ["O", "8f", 0.1693, 0.2707, 0.1959], ["O", "8f", 0.1913, 0.4952, 0.944], ["H", "4e", 0, 0.8893, 0.25]]}}, "values": {"formation_energy_eV_per_atom": -1.902, "energy_above_hull_meV_per_atom": 56, "cohesive_energy_eV_per_atom": 5.06, "band_gap_eV": 1.97, "gap_is_direct": false, "least_direct_gap_eV": 2.09, "density_g_per_cm3": 3.56, "volume_Å3_per_atom": 14.29, "magnetic_order": "none", "dimensions_of_bonding": 3, "is_polar": false, "nearest_neighbours_Å": {"O–H": 1.2, "V–O": 1.62, "Ag–O": 2.24}, "neighbours": {"Ag": "6 O (2 at 2.24, 2 at 2.44 and 2 at 2.72 Å)", "V": "4 O (1 at 1.62, 1 at 1.71 and 2 at 1.77 Å) [VO₄ tetrahedron]", "O1": "1 H at 1.20 Å, 1 V at 1.71 Å and 2 Ag at 2.44 and 2.72 Å", "O2": "1 V at 1.62 Å and 1 Ag at 2.24 Å (V–O–Ag 137°)", "O3": "2 V at 1.77 Å (145° apart)", "H": "2 O at 1.20 Å (168° apart)"}, "shortest_distances_of_other_pairs_Å": {"V–V": 3.37, "Ag–V": 3.52}, "lowest_mixture_of_other_formulas": [{"formula": "AgV3O8", "space_group": "P2_1/m", "share_of_atoms": 0.6, "formation_energy_eV_per_atom": -2.23, "structure_is_from": "the Materials Project"}, {"formula": "AgVO3", "space_group": "Cm", "share_of_atoms": 0.25, "formation_energy_eV_per_atom": -1.854, "structure_is_from": "the Materials Project"}, {"formula": "H2O", "space_group": "Cmc2_1", "share_of_atoms": 0.15, "formation_energy_eV_per_atom": -1.045, "structure_is_from": "the Materials Project"}], "energy_above_that_mixture_meV_per_atom": 56}, "notes_on_the_results": {"notes": ["DFT reaches this structure both by itself and after a learned potential has taken the relaxation's first steps. No distortion of lower symmetry was looked for, except any that an order of spins or orbitals brings, so the crystal may be unstable against one.", "Through its 6 O, Ag shares edges with 2 Ag, and corners with 6 V. Through its 4 O, V shares corners with 3 Ag and 2 V (V–O–V 145°).", "No moments survive from a start with parallel spins.", "The band gap is indirect, from the zone-boundary point k = (1, 0, 0) to a point near k = (0.68, 0, −0.4). The least direct gap lies at a point near k = (0, 0.8, 0). Here k is in the reciprocal axes of the conventional cell."]}, "run_times": {"relaxation_and_ground_state": ["The learned potential PET-OMat, first guess at the structure, which DFT may not use (20 atoms): 9 s on 4 vCPUs (Intel Xeon).", "r²SCAN single point, 2 runs (20 atoms, spin-polarised): 21 s (30 k-points) and 24 s (36 k-points) on 4 vCPUs (Intel Xeon).", "r²SCAN single point (20 atoms, 144 k-points): 11 s on 16 vCPUs (Intel Xeon).", "r²SCAN relaxation, 4 runs (20 atoms): from 6 s (36 k-points, 2 steps) to 14 s (30 k-points, 14 steps) on 16 vCPUs (Intel Xeon), summing to 34 s.", "r²SCAN single point with band energies, 3 runs (20 atoms, 36 k-points): from 7 s (bands at 47 k-points) to 15 s (bands at 89 k-points) on 16 vCPUs (Intel Xeon), summing to 31 s.", "Together these used 24 vCPU-minutes."]}}